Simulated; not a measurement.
{"formula": "CoSb3", "space_group": "Im-3", "property": "sound speeds, the Debye temperature, and rough estimates of the thermal conductivity", "method": {"name": "Christoffel's equation for sound, starting from the crystal as relaxed in rVV10", "program": "VASP 6.6.1", "run_in": "rVV10", "by_quantity": ["Debye temperature, longitudinal speed of sound, transverse speed of sound: rVV10, from the elastic constants"], "in_general": "The elastic constants, from strained cells in the ground state's own method, give the speeds and the Debye temperature. Cahill's model gives the conductivity of a glass, and Slack's formula a rough one for the crystal, with no scattering calculated and the anharmonicity guessed from Poisson's ratio. In our test on 51 measured crystals, with r²SCAN's elastic constants, Slack's was typically off by a factor of 2.6, either way. The ground state's own program gives the stresses. Our own scripts fit the elastic constants to them, and apply the published formulas."}, "values": {"longitudinal_sound_speed_of_a_polycrystal_in_km/s": 4.56, "shear_sound_speed_of_a_polycrystal_in_km/s": 2.72, "Debye_mean_of_the_sound_speeds_in_km/s": 3.0, "highest_sound_speed_in_any_direction_in_km/s": 4.82, "lowest_sound_speed_in_any_direction_in_km/s": 2.52, "acoustic_impedance_of_a_polycrystal_in_MRayl": 32.7, "Debye_temperature_from_the_elastic_constants_in_K": 307, "least_lattice_thermal_conductivity_at_300_K_by_Cahill's_model_in_W/(m_K)": 0.62, "lattice_thermal_conductivity_at_300_K_by_Slack's_formula_in_W/(m_K)": null}, "structure": {"cell": {"a": 9.221}, "sites": [["Co", "8c", 0.25, 0.25, 0.25], ["Sb", "24g", 0, 0.1586, 0.3333]], "relaxed_in": "rVV10", "starting_structure": "a measured one from the Crystallography Open Database"}, "notes_on_the_results": {"notes": ["Sound, from the elastic constants by VASP's rVV10: in a polycrystal 4.56 km/s lengthwise and 2.72 in shear, from a bulk modulus of 78.4 GPa, a shear modulus of 53.1 GPa and a density of 7.19 g/cm³. Its acoustic impedance is 32.7 MRayl.", "The three waves' speeds in km/s are 4.82, 2.52 and 2.52 along a. Over all directions they range from 2.52 to 4.82.", "Debye temperature: 307 K, from a mean speed of 3.00 km/s, which is over the single crystal's directions and weights the slowest waves most.", "Cahill's model gives 0.62 W/(m K) at 300 K for the conductivity that its lattice would have as a glass, which is roughly the least that it could have.", "In rVV10 it is a metal, whose electrons carry and scatter heat, so Slack's estimate is left out."]}, "run_times": {"this_calculation": ["The learned potential PET-OMat, finite-difference Hessian to precondition DFT's relaxation, 2 runs (16 atoms): 9 to 12 s each on 4 vCPUs (Intel Xeon).", "VASP, rVV10 relaxation in a fixed cell for the elastic constants, 2 runs (16 atoms, 8×8×8 k-mesh): 54 min (4 steps) and 72 min (3 steps) on 32 vCPUs (AMD EPYC).", "Together these used 67 vCPU-hours."]}}